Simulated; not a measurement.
{"formula": "Tl2GeCl2F4", "space_group": "C2/m", "property": "Bader charges", "method": {"name": "r²SCAN+rVV10, with Bader's analysis of the density", "program": "our DFT code", "known_error": "In our tests on over 100 crystals, our DFT code's and VASP's mean charges of an element differed by 0.01 e in the median, and by about 0.3 e at most, in perchlorates, where our DFT code's match a calculation with all the electrons."}, "notes": ["A Bader charge is not an oxidation state: in a salt it's usually smaller, and in an alloy it also counts how the atoms share the space.", "Our own script averages the atoms' charges, and gives any maximum of the density on a bond between two like atoms of a non-metal or metalloid to those atoms.", "The values leave out spin–orbit coupling.", "The remaining notes are on the crystal's structure and ground state.", "Without spin–orbit coupling, the gap in r²SCAN+rVV10 of a halide of Tl or Pb is typically about 10% too narrow."], "structure": {"cell": {"a": 10.777, "b": 6.19, "c": 5.154, "beta": 94.98}, "sites": [["Tl", "4i", 0.3554, 0, 0.3108], ["Ge", "2a", 0, 0, 0], ["Cl", "4i", 0.1827, 0, 0.7952], ["F", "8j", 0.0641, 0.2074, 0.216]], "relaxed_in": "r²SCAN+rVV10", "starting_structure": "a calculated one from the Alexandria database"}, "values": {"mean_charges_e": {"Tl": 0.84, "Ge": 2.57, "Cl": -0.61, "F": -0.76}, "mean_basin_volumes_Å3": {"Tl": 27.9, "Ge": 6.3, "Cl": 25.5, "F": 14.5}}, "ground_state": {"method": "r²SCAN+rVV10", "program": "our DFT code", "energy_above_hull_meV_per_atom": 38, "magnetic_order": "none"}, "run_times": {"this_property": ["Our DFT code, r²SCAN+rVV10 single point with Bader charges (9 atoms, 216 k-points): 29 s on 4 vCPUs (Intel Xeon)."]}}